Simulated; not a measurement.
{"formula": "SrRhCuH6", "space_group": "P312", "property": "refractive index and optical absorption", "method": {"name": "r²SCAN by independent particles, moved to HSE06's gap, without excitons, local fields, phonons or spin–orbit coupling", "program": "dft", "known_error": "In our tests on 54 crystals with direct gaps over 1.2 eV, it missed the refractive index measured below the gap by 3% on average, while Abbe numbers were about a quarter too high, and absorption near the edge was often only half the measured."}, "notes": ["The onsets share the error of HSE06's gap. In our tests on 13 compounds of Ru, Rh or Os without moments, to which it gave under 2.3 eV, HSE06's gap was always wider than the measured one, by 0.35 eV on average.", "Coordinates of k are in the reciprocal axes of the conventional cell."], "caution": "The crystal's structure or ground state is in some doubt; see the notes after the results.", "values": {"refractive_index_at_long_wavelengths": 2.43, "electronic_permittivity": 5.89, "refractive_index_at_589_nm": 2.81, "refractive_index_at_589_nm_by_polarisation": {"across c": 3.06, "along c": 2.23}, "birefringence_at_long_wavelengths": 0.445, "birefringence_at_589_nm": 0.825, "abbe_number": null, "onset_of_direct_absorption_at_1_per_μm_eV": 2.28, "onset_above_band_gap_eV": 1.15, "onset_of_direct_absorption_at_10_per_μm_eV": 2.45, "direct_absorption_at_589_nm_per_μm": 0, "efficiency_of_an_ideal_solar_cell_0.5_μm_thick_by_direct_absorption_percent": 6.7}, "structure": {"cell": {"a": 4.75, "c": 4.766}, "sites": [["Sr", "1a", 0, 0, 0], ["Rh", "1d", "1/3", "2/3", 0.5], ["Cu", "1f", "2/3", "1/3", 0.5], ["H", "6l", 0.0176, 0.4105, 0.3018]], "relaxed_in": "r²SCAN", "starting_structure": "a calculated one from the Alexandria database"}, "ground_state": {"method": "r²SCAN", "program": "dft", "energy_above_hull_meV_per_atom": 63, "magnetic_order": "none"}, "notes_on_the_results": {"notes": ["Every transition is moved up by 0.97 eV, which makes the least direct gap 2.28 eV, as in HSE06. The band gap in HSE06 is 1.13 eV, and without phonons nothing is absorbed between the two.", "The transition across r²SCAN's least direct gap, at a point near k = (0.33, 0.33, 0.37), is weak: its Kane energy 2|p|²/m is 0.68 eV, as a mean over polarisations (1.0 across c and 0.00 along c). The first transition at that point whose mean Kane energy is 1 eV or more lies 3.05 eV higher.", "Some polarisation reaches 1 per μm at 2.28 eV, and at 2.70 eV all of them do, a spread of 0.42 eV. By axis, it is first reached at 2.28 eV across c and 2.70 eV along c.", "Up to 9 eV, the mean ε₂, smoothed by 0.1 eV, has peaks of 5.3 at 3.7 eV, 4.2 at 5.4 eV and 4.2 at 7.3 eV.", "The mean index rises by 0.3796 from 656 to 486 nm, for an Abbe number of 4.8, which doesn't count, since the crystal absorbs at or near those wavelengths.", "Sunlight (AM1.5G) offers 43.5 mA/cm² above the band gap of 1.13 eV, of which a film 500 nm thick on a mirror, with no reflection at its front, absorbs 9.2 by direct transitions. With only the radiative loss of a perfect absorber with that gap, a film's efficiency would be 6.7%. With so indirect a gap a real film also absorbs with a phonon's help, as silicon does, and could be far more efficient.", "The remaining notes are on the crystal's structure and ground state.", "In r²SCAN, a gap as narrow as this crystal's is often half the real one, or less."]}, "run_times": {"this_property": ["HSE06 single point with band energies (9 atoms, 6×6×6 k-mesh, bands at 4 k-points): 33 s on 16 vCPUs (Intel Xeon).", "r²SCAN single point with independent-particle optics (9 atoms, 8×8×8 k-mesh, 60 bands, k·p interpolation between the k-points): 39 s on 4 vCPUs (Intel Xeon).", "r²SCAN single point with independent-particle optics (9 atoms, 8×8×8 k-mesh, 1 k-point for the optics, 22 empty bands): 27 s on 4 vCPUs (Intel Xeon).", "Together these used 13 vCPU-minutes."]}}